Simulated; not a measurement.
{"formula": "Yb", "space_group": "Fm-3m", "property": "sound speeds, the Debye temperature, and rough estimates of the thermal conductivity", "method": {"name": "Christoffel's equation for sound, starting from the crystal as relaxed in r²SCAN", "program": "dft", "run_in": "r²SCAN", "by_quantity": ["Debye temperature, longitudinal speed of sound, transverse speed of sound: r²SCAN, from the elastic constants"], "in_general": "The elastic constants, from strained cells in the ground state's own method, give the speeds and the Debye temperature. Cahill's model gives the conductivity of a glass, and Slack's formula a rough one for the crystal, with no scattering calculated and the anharmonicity guessed from Poisson's ratio. In our test on 51 measured crystals, with r²SCAN's elastic constants, Slack's was typically off by a factor of 2.6, either way. The ground state's own program gives the stresses. Our own scripts fit the elastic constants to them, and apply the published formulas."}, "values": {"longitudinal_sound_speed_of_a_polycrystal_in_km/s": 2.1, "shear_sound_speed_of_a_polycrystal_in_km/s": 1.18, "Debye_mean_of_the_sound_speeds_in_km/s": 1.17, "highest_sound_speed_in_any_direction_in_km/s": 2.64, "lowest_sound_speed_in_any_direction_in_km/s": 0.55, "acoustic_impedance_of_a_polycrystal_in_MRayl": 17.2, "Debye_temperature_from_the_elastic_constants_in_K": 106, "least_lattice_thermal_conductivity_at_300_K_by_Cahill's_model_in_W/(m_K)": 0.23, "lattice_thermal_conductivity_at_300_K_by_Slack's_formula_in_W/(m_K)": null}, "structure": {"cell": {"a": 5.199}, "sites": [["Yb", "4a", 0, 0, 0]], "relaxed_in": "r²SCAN", "starting_structure": "a measured one from the Crystallography Open Database"}, "notes_on_the_results": {"notes": ["Sound, from the elastic constants by the DFT code's r²SCAN: in a polycrystal 2.10 km/s lengthwise and 1.18 in shear, from a bulk modulus of 21.0 GPa, a shear modulus of 11.4 GPa and a density of 8.18 g/cm³. Its acoustic impedance is 17.2 MRayl.", "The three waves' speeds in km/s are 1.82, 1.82 and 1.73 along a. Over all directions they range from 0.55 to 2.64.", "Debye temperature: 106 K, from a mean speed of 1.17 km/s, which is over the single crystal's directions and weights the slowest waves most.", "Cahill's model gives 0.23 W/(m K) at 300 K for the conductivity that its lattice would have as a glass, which is roughly the least that it could have.", "In r²SCAN it is a metal, whose electrons carry and scatter heat, so Slack's estimate is left out."]}, "run_times": {"this_calculation": ["r²SCAN relaxation in a fixed cell for the elastic constants, 2 runs (1 atom, 22×22×22 k-mesh, 1 step): 9 to 10 s each on 16 vCPUs (AMD EPYC)."]}}